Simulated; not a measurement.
{"formula": "Co3Sn2S2", "space_group": "R-3m", "property": "relaxed structure and ground state", "method": {"name": "r²SCAN", "program": "VASP 6.6.1", "in_general": "The crystal is relaxed with density functional theory in VASP, a plane-wave PAW code, using r²SCAN, a meta-GGA functional, with spin. DFT starts from a learned potential's guess (PET-MAD or PET-OMat) where that lies near the starting structure, and from the starting structure too where the guess goes far. A few collinear magnetic orders are tried wherever a moment survives, and the relaxation keeps the starting symmetry unless such an order lowers it. All this is at 0 K, for perfectly ordered crystals, without zero-point energy, spin–orbit coupling, a Hubbard U or long-range dispersion forces. VASP gives the energies, forces and stresses, and our own optimiser moves the atoms and the cell, with the stress corrected for the finite cutoff.", "caveats": ["The ground state's runs didn't search the filling of the open d or f shell, so a state of lower energy, perhaps with a gap, may have been missed."]}, "values": {"volume_Å3_per_atom": 15.43, "density_g_per_cm3": 7.36, "formation_energy_eV_per_atom": -0.284, "cohesive_energy_eV_per_atom": 4.05, "band_gap_eV": 0.0, "magnetic_order": "ferromagnetic", "net_spin_moment_μB_per_formula_unit": 1.0, "largest_atomic_spin_moment_μB": 0.44}, "structure": {"cell": {"a": 5.36, "c": 13.02}, "sites": [["Co", "9d", 0.5, 0, 0.5], ["Sn", "3a", 0, 0, 0], ["Sn", "3b", 0, 0, 0.5], ["S", "6c", 0, 0, 0.2803]], "relaxed_in": "r²SCAN", "starting_structure": "a measured one from the Crystallography Open Database", "before_relaxation": {"space_group": "R-3m", "cell": {"a": 5.357, "c": 13.127}, "sites": [["Co", "9d", 0.5, 0, 0.5], ["Sn", "3a", 0, 0, 0], ["Sn", "3b", 0, 0, 0.5], ["S", "6c", 0, 0, 0.283]]}}, "measured": ["Measured at an unlisted temperature: a = 5.357 Å and c = 13.127 Å (Solid State Sciences 11, 513, 2009; COD 1528948). The relaxed volume is 0.7% smaller. In the measured cell, the relaxed fractional coordinates put every atom within 0.04 Å of its measured place."], "notes_on_the_results": {"notes": ["Relaxed Co₃Sn₂S₂: space group R-3m, 7 atoms in the primitive cell, 15.43 Å³ per atom, 7.36 g/cm³", "Neighbours: Co has 2 S at 2.14 Å (180° apart), 4 Sn (2 at 2.67 and 2 at 2.68 Å) and 4 Co at 2.68 Å. Sn1 has 6 Co at 2.67 Å and 6 S at 3.17 Å [2 more S at 3.65 Å]. Sn2 has 6 Co at 2.68 Å and 2 S at 2.86 Å [6 more S at 3.43 Å]. S has 3 Co at 2.14 Å and 4 Sn (1 at 2.86 and 3 at 3.17 Å). The shortest Sn–Sn distance is 3.78 Å.", "Formation energy: −0.284 eV per atom, from ferromagnetic fcc Co (space group Fm-3m, lower in r²SCAN than its usual form), grey Sn (space group Fd-3m) and orthorhombic S₈ (space group Fddd).", "Magnetism: undecided, since the lowest states are too close to rank with confidence. One has opposed spins and no net moment, and the results here are for another, which is ferromagnetic, with a net moment of 1.00 μB per formula unit (μ₀M = 0.108 T). The moments within atomic spheres, whose radii are about 0.4 of each atom's shortest bond and so grow with it, are Co 0.44, Sn1 −0.03 μB.", "This is the lowest state found from nine collinear starts. On the structure relaxed from parallel spins, rougher runs with fewer k-points give the states these energies in meV per Co, by the share of Co–Co pairs that are opposed: parallel, 0; none at 2.68 Å, all at 4.61 Å, none at 4.64 Å and all at 5.33 Å (0.6 μB on Co), +3.0; none at 2.68 Å, none at 4.61 Å, all at 4.64 Å and 1/3 at 5.33 Å (0.6 μB on only 2/3 of the Co), +24; 1/3 at 2.68 Å, 2/3 at 4.61 Å, 2/3 at 4.64 Å and 2/3 at 5.33 Å, +33. With each relaxed and with the full k-points, the best other state lies 2.9 meV per Co higher. The list leaves out further states, from +42 up.", "Band gap (r²SCAN): none, as the valence and conduction bands overlap, by at least 0.12 eV. The density of states at the Fermi level, averaged over about 0.1 eV, is 0.25 per eV per atom. Its spin polarisation is 100%, in favour of the majority spin. It is a half-metal: the minority spin has a gap of 0.69 eV, with the Fermi level 0.22 eV above the gap's lower edge."]}, "run_times": {"this_calculation": ["VASP, r²SCAN single point, 5 runs (light settings): from 93 s (7 atoms, 50 k-points, spin-polarised) to 11 min (7 atoms, 6×6×6 k-mesh, spin-polarised) on 4 vCPUs (Intel Xeon), summing to 26 min.", "VASP, r²SCAN single point, 8 runs (spin-polarised): from 3.1 min (7 atoms, 432 k-points) to 63 min (14 atoms, 108 k-points, light settings) on 16 vCPUs, summing to 2.1 h.", "The learned potential PET-OMat, finite-difference Hessian to precondition DFT's relaxation, 3 runs: from 11 s (7 atoms) to 13 s (14 atoms) on 4 vCPUs (AMD EPYC), summing to 37 s.", "VASP, r²SCAN relaxation, 3 runs (spin-polarised): from 5.1 min (7 atoms, 6×6×6 k-mesh, 2 steps) to 30 min (14 atoms, 96 k-points, 3 steps) on 16 vCPUs (AMD EPYC), summing to 49 min.", "VASP, r²SCAN single point with band energies (7 atoms, 8×8×8 k-mesh, bands at 534 k-points, spin-polarised): 34 min on 16 vCPUs (AMD EPYC).", "Together these used 57 vCPU-hours."]}}